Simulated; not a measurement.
{"formula": "NbVO5", "space_group": "Pnma", "property": "point defect", "of": {"defect": "O vacancy", "site": ["O", "4a", 0, 0, 0]}, "method": {"name": "r²SCAN supercell at one k-point, searched from several starting structures in PBEsol, relaxed in VASP, given its energies by single points in our DFT code, corrected for its size, and set against HSE06's band edges", "program": "VASP 6.6.1 for the supercells' structures, with our DFT code for their energies, our DFT code for the band edges and the permittivity, and pydefect 0.10.1 for the correction", "known_error": "Seven anion vacancies' levels were 0.6 eV from measured ones on average; formation energies were 0.5 eV off for Schottky and Frenkel pairs, nearly all in halides, and a like calculation of neutral oxygen vacancies was 0.8 eV off. All those tests but the oxygen vacancies' had VASP's energies for the supercells, and not our DFT code's. The cells weren't relaxed again in our DFT code, which would usually change the energies only slightly."}, "notes": ["In such a compound of Nb and V, HSE06's gap may be too wide as well as too narrow, and the levels' depths err with it. The edges' error also passes into the formation energies of charged states, and of those with a shallow or localised carrier.", "The remaining notes are on the crystal's structure and ground state.", "In our tests on thirteen oxides of pentavalent V, the gap in r²SCAN was from 13% narrower than the measured one to 30% wider, and more often wider."], "caution": "Some of these results are doubtful; see the notes after them.", "structure": {"cell": {"a": 11.901, "b": 5.557, "c": 6.983}, "sites": [["Nb", "4c", 0.0588, 0.25, 0.1564], ["V", "4c", 0.346, 0.25, 0.9704], ["O", "4a", 0, 0, 0], ["O", "4c", 0.2045, 0.25, 0.0285], ["O", "4c", 0.4235, 0.25, 0.1773], ["O", "8d", 0.1237, 0.5012, 0.3425]], "relaxed_in": "r²SCAN", "starting_structure": "a calculated one from the Materials Cloud three-dimensional crystals database, as copied in the data set Massive Atomic Diversity"}, "values": {"host_band_gap_eV": 3.27, "stable_charges": [2, 1, 0], "further_charges_may_be_stable": true, "transition_levels": [{"charges": "+2/+1", "above_valence_band_eV": 3.12, "below_conduction_band_eV": 0.15, "kind": "electron localised at the defect"}, {"charges": "+1/0", "above_valence_band_eV": null, "below_conduction_band_eV": null}], "formation_energy_with_fermi_level_at_valence_band_top_eV": {"+2": -4.44, "+1": -1.32, "0": null}, "formation_energy_with_fermi_level_in_mid_gap_eV": null, "growth_for_these_energies": {"favours_the_defect": "most", "chemical_potentials_from_elements_at_0_K_eV": {"O": null}, "in_equilibrium_with": null}, "opposite_growth": {"chemical_potentials_from_elements_at_0_K_eV": {"O": -1.1}, "in_equilibrium_with": ["O₂ gas at 1000 K and 1 bar"], "adds_to_formation_energy_eV": null}, "unpaired_electrons": {"+2": 0, "+1": 1}}, "ground_state": {"method": "r²SCAN", "program": "our DFT code", "energy_above_hull_meV_per_atom": 0, "magnetic_order": "none"}, "notes_on_the_results": {"notes": ["The perfect crystal gains by a distortion that a defect or a carrier set off in another calculation, so it is probably unstable at 0 K, and these numbers are for the undistorted form.", "Charges from +2 to 0 were calculated, in a supercell of 112 atoms whose images lie 13.1 Å apart. There, at one mean-value k-point, away from Γ, VASP relaxed eight defect structures with PBEsol, and then, with r²SCAN, the best at each charge that the defect held. A relaxation stops, often at its first step in the second functional, once it is predicted to gain under 4 meV more in the first or 8 meV in the second, and that gain is counted. One that runs out of steps may have up to 50 meV left. The size correction (after Kumagai and Oba) uses a static permittivity taken as 38 to over 200 by axis. In our DFT code's perturbation theory with r²SCAN a polar vibration is imaginary, at 27i cm⁻¹, so the crystal has no static permittivity of its own, and that vibration is taken as real and very soft. Of three sites it is on the one that is lowest at a charge of +2, by 1.07 and 1.81 eV in PBEsol. Its other charges were started only there, and on another site its levels may differ. Of the four sites that O has, only three were calculated.", "Aligned by the mean electrostatic potential, HSE06's valence-band top lies 0.66 eV below r²SCAN's, and its conduction-band bottom 0.31 eV above r²SCAN's, whose gap is 2.30 eV with the supercell's settings. Unless it is said below, a deep level stays put while those edges move, so its depth changes by that edge's shift.", "The formation energies and levels are from single points in our DFT code with r²SCAN, at the same k-point, on the structures that VASP relaxed: the perfect cell's and the defect's at a charge of +2, and also as the trapped electron distorts it. The elements' energies are our DFT code's too, as the chemical potentials are. The structures, the spins, the orbitals that decide which states count and the band masses are VASP's. So are r²SCAN's own gap and band edges above.", "At the level (+2/+1) the electron is localised on a single V (one with 4 O neighbours). Its energy is taken from the orbital that it fills, in the distorted cell with that orbital empty, since r²SCAN would spread it out, and moves with the conduction-band bottom from r²SCAN to HSE06. The level (+1/0) isn't given: a further electron may well be held like the one before it, but this method can't show how deeply. It isn't known whether the defect can turn negative.", "At a charge of +2, its 2 nearest Nb (at first 1.90 Å away) move about 0.35 Å outwards. At a charge of +1 the defect has the localised electron. 60% of its orbital is on one V, with 7% on one Nb nearby. The V's 4 bonds to O, of 1.67 to 1.80 Å, lengthen by between 0.02 and 0.06 Å.", "These further numbers aren't settled. The distortion that traps the electron costs 0.88 eV, so that its light would peak at 2.24 eV.", "Whether the perfect crystal traps an electron as deeply isn't known.", "O₂ is taken as no richer than at 1000 K and 1 bar, and all else is at 0 K. With the Fermi level near enough to the valence-band top its energy is below zero, so it would form until it had pushed the Fermi level back.", "A further or more stable competing phase may rule out the chemical potentials that this study found for its formation energies, so those potentials aren't given. That would shift all its formation energies alike, by up to some tenths of an eV, so some of them aren't given. The transition levels don't depend on the chemical potentials. What the opposite growth adds to the formation energy is in doubt, and isn't given."]}, "run_times": {"this_property": ["Our DFT code, r²SCAN single point, 4 runs: from 15 s (28 atoms, 24 k-points) to 64 s (111 atoms, 1 k-point, charged cell) on 4 vCPUs, summing to 3.0 min.", "Our DFT code, HSE06 single point with band energies (28 atoms, 24 k-points, bands at 1 k-point): 2.9 min on 16 vCPUs (AMD EPYC).", "Our DFT code, r²SCAN single point with band energies (28 atoms, 64 k-points, bands at 4 k-points): 10 s on 16 vCPUs (AMD EPYC).", "Our DFT code, r²SCAN single point with band energies (28 atoms, 64 k-points, bands at 14 k-points): 44 s on 4 vCPUs (Intel Xeon).", "Our DFT code, r²SCAN DFPT Γ-point phonons, permittivity and Born charges with their ground state (28 atoms, 36 k-points, further k-points of its own for the field's response): 2.6 min on 16 vCPUs (AMD EPYC).", "Our DFT code, r²SCAN DFPT Γ-point phonons with their ground state (28 atoms, 120 k-points): 3.3 min on 16 vCPUs (AMD EPYC).", "pydefect, finite-size charge corrections, 10 runs: 2 to 7 s each on 4 vCPUs (AMD EPYC), summing to 31 s.", "Its runs, timed or not, include those on the perfect crystal, and any on an element, but not those behind its hull of competing phases."]}}